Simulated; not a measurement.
{"formula": "Gd3Si2O6Cl5", "space_group": "C2/m", "property": "orbital make-up of the electronic states", "method": {"name": "r²SCAN, with Löwdin's projections of the states", "program": "our DFT code", "known_error": "In our tests on 61 crystals, our DFT code and VASP agreed within 0.05 eV on a centre and 1 point on a share nine times in ten, but another choice of orbitals often changes a share by 10 to 60% of itself, and typically moves a centre by 0.1 eV, or by 0.3 for an early metal's d and 0.7 for a metal's p."}, "notes": ["Our DFT code projects the states on free atoms' orbitals, made orthogonal by Löwdin's method, and our own script averages over energy, so counts and shares are approximate.", "A shell's centre is the mean energy of the middle 80% of its filled states, over all its element's atoms, and its marks are the means around their 10% and 90% points. Its count includes its share of the bonds, so a formally empty shell has one too.", "What a shell has below the lowest energy that is counted, as in the 2s bands of N, O and F, is left out, so its count can be short.", "r²SCAN puts Gd's filled 4f states about 3 eV too high, and its empty ones too low.", "Energies are from the valence-band top, and states are counted down to −12 eV. A shell may have gaps between its marks, so its centre is a mean and needn't be a level. Weight in a distant band can pull a mark far out, and the centre too.", "The shares of the highest filled and the lowest empty state are means over any states that are degenerate with them. Those within 0.3 eV can differ, since a flatter band nearby can outweigh that state.", "The rest of the states lies in shells that aren't named, such as most elements' outer s, or in no orbital, as between the atoms. Most metals' empty p shells aren't projected on, so their neighbours' counts and shares take in part of that weight.", "The d shell of Gd is wide enough to take in part of the neighbours' states, so its weight in the filled states can be too high.", "These states are calculated without spin–orbit coupling, which would split Gd 4f.", "The remaining notes are on the crystal's structure and ground state.", "The gap in r²SCAN is typically 20 to 30% too narrow, by our tests.", "r²SCAN can choose the wrong magnetic order, or give one to a crystal that really has none."], "caution": "The crystal's structure or ground state is in some doubt; see the notes after the results.", "structure": {"cell": {"a": 10.616, "b": 10.496, "c": 11.79, "beta": 103.16}, "sites": [["Gd", "4e", 0.25, 0.25, 0], ["Gd", "8j", 0.1667, 0.2484, 0.669], ["Si", "8j", 0.0361, 0.1447, 0.1429], ["O", "4g", 0, 0.1434, 0], ["O", "4i", 0.0473, 0, 0.1905], ["O", "8j", 0.0865, 0.2173, 0.8281], ["O", "8j", 0.1738, 0.2163, 0.1719], ["Cl", "4i", 0.2268, 0, 0.6678], ["Cl", "4i", 0.3142, 0, 0.0034], ["Cl", "4i", 0.3799, 0, 0.3576], ["Cl", "8j", 0.1058, 0.2159, 0.4202]], "relaxed_in": "r²SCAN", "starting_structure": "a calculated one from the Materials Project"}, "values": {"filled_shells": {"Gd 5d": {"electrons_per_atom": 1.2, "centre_eV": -2.13, "lower_mark_eV": -4.1, "upper_mark_eV": -0.8}, "Gd 4f": {"electrons_per_atom": 7.1, "centre_eV": -2.79, "lower_mark_eV": -3.0, "upper_mark_eV": -2.3}, "Si 3p": {"electrons_per_atom": 0.9, "centre_eV": -4.4, "lower_mark_eV": -7.2, "upper_mark_eV": -2.1}, "O 2p": {"electrons_per_atom": 5.1, "centre_eV": -2.55, "lower_mark_eV": -5.8, "upper_mark_eV": -0.7}, "Cl 3p": {"electrons_per_atom": 5.5, "centre_eV": -1.1, "lower_mark_eV": -2.5, "upper_mark_eV": -0.2}}, "shares_within_0.3_eV_of_the_valence_band_top_percent": {"Cl 3p": 83, "O 2p": 14, "Gd 5d": 1, "Gd 4f": 1, "the rest": 1}, "shares_within_0.3_eV_of_the_conduction_band_bottom_percent": {"Gd 4f": 98, "Gd 5d": 1, "the rest": 1}, "shares_of_the_highest_filled_state_percent": {"Cl 3p": 89, "O 2p": 8, "Gd 4f": 1, "the rest": 1}, "shares_of_the_lowest_empty_state_percent": {"Gd 4f": 97, "Gd 5d": 1, "the rest": 1}}, "ground_state": {"method": "r²SCAN", "program": "our DFT code", "energy_above_hull_meV_per_atom": 2, "magnetic_order": "antiferromagnetic", "kind_of_order_is_decided_in_this_method": false}, "notes_on_the_results": {"notes": ["The remaining notes are on the crystal's structure and ground state.", "The magnetic order is undecided, since the lowest states are too close to rank with confidence."]}, "run_times": {"this_property": ["Our DFT code, r²SCAN single point with density of states (32 atoms, 48 k-points, 320-point k-mesh for the density of states, spin-polarised): 21 min on 16 vCPUs (AMD EPYC)."]}}